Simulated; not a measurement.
{"formula": "PdSeO4", "space_group": "C2/c", "property": "elastic stiffness", "method": {"name": "r²SCAN, from the stresses under strains of about 1% with the atoms relaxed, at 0 K", "program": "dft", "known_error": "In our tests of r²SCAN on semiconductors and insulators without moments, the bulk modulus was typically 6% from the measured one (167 crystals), and the shear modulus 4%, mostly too high (57)."}, "notes": ["The constants are the independent ones, in Voigt's notation, with x along a and y in the plane of a and b.", "The first three moduli are a polycrystal's, as Hill's means of Reuss's and Voigt's bounds, and they give the sound speeds and the Debye temperature. The hydrostatic bulk modulus is a single crystal's, in the limit of zero pressure. The minimum conductivity is Cahill's estimate of what vibrations alone would carry in the same solid fully disordered, at high temperature, and isn't the crystal's.", "An elastically stable crystal can still have unstable vibrations.", "The remaining notes are on the crystal's structure and ground state.", "In our tests on compounds of Rh, Ir, Pd, Pt or Au with oxygen or a halogen, the gap in r²SCAN was typically 30 to 50% narrower than HSE06's, which may itself be too wide."], "caution": "Some of these results are doubtful; see the notes after them.", "values": {"bulk_modulus_GPa": 21.7, "shear_modulus_GPa": 12.2, "young_modulus_GPa": 30.8, "poisson_ratio": 0.26, "elastically_stable": true, "elastic_constants_GPa": {"C11": 66.7, "C12": 20.6, "C13": 23.2, "C22": 18.2, "C23": 17.5, "C33": 59.6, "C44": 12.4, "C55": 36.9, "C66": 20.7, "C15": -17.0, "C25": 6.5, "C35": -17.6, "C46": 1.7}, "density_g_per_cm3": 4.49, "hydrostatic_bulk_modulus_GPa": 13.8, "bulk_modulus_bounds_GPa": [13.8, 29.7], "shear_modulus_bounds_GPa": [4.8, 19.5], "universal_anisotropy_index": 16, "bulk_over_shear_modulus": 1.78, "young_moduli_along_x_y_z_GPa": [19.4, 3.1, 19.5], "linear_compressibilities_along_x_y_z_per_TPa": [-25.2, 119, -20.7], "longitudinal_sound_speed_km_per_s": 2.91, "transverse_sound_speed_km_per_s": 1.65, "mean_sound_speed_km_per_s": 1.83, "debye_temperature_K": 219, "minimum_lattice_thermal_conductivity_W_per_m_K": 0.56}, "structure": {"cell": {"a": 7.961, "b": 5.883, "c": 7.925, "beta": 96.81}, "sites": [["Pd", "4c", 0.25, 0.25, 0], ["Se", "4e", 0, 0.0712, 0.25], ["O", "8f", 0.0186, 0.2311, 0.0799], ["O", "8f", 0.1766, 0.0809, 0.7827]], "relaxed_in": "r²SCAN", "starting_structure": "a calculated one from the Materials Project"}, "ground_state": {"method": "r²SCAN", "program": "dft", "energy_above_hull_meV_per_atom": 77, "magnetic_order": "none"}, "notes_on_the_results": {"notes": ["The crystal is so anisotropic that its polycrystal's moduli are only a rough guide.", "The remaining notes are on the crystal's structure and ground state.", "Learned potentials relaxed some other structures of this formula and put them higher, and DFT didn't calculate them, so one may still be lower."]}, "run_times": {"this_property": ["r²SCAN relaxation in a fixed cell for the elastic constants, 9 runs (12 atoms, 100 k-points): from 13 s (4 steps) to 66 s (5 steps) on 4 vCPUs, summing to 4.2 min."]}}